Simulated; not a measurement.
{"formula": "Ba2MgMoO6", "space_group": "Fm-3m", "property": "point defect", "of": {"defect": "Dy on Ba's site"}, "method": {"name": "HSE06 supercell at one k-point, with the atoms held where r²SCAN left them after a search in PBEsol, and corrected for its size, with the 4f electrons of Dy held in the core, as many as Dy³⁺ has", "program": "VASP 6.6.1, with our DFT code for the band gap and the permittivities, and pydefect 0.10.1 for the correction", "known_error": "This sort of defect wasn't checked systematically, but donors' levels deeper than 0.1 eV were 0.3 eV from measured ones on average, and anion vacancies' 0.5 eV; any level at which the 4f shell of Dy gains or loses an electron is missing, and so is any charge that needs one."}, "notes": ["Charges from +1 to −1 were calculated, in a supercell of 60 atoms whose images lie 9.9 Å apart. There, at one mean-value k-point, away from Γ, VASP relaxed twelve defect structures with PBEsol, and then, with r²SCAN, the best at each charge that the defect held. A relaxation stops, often at its first step in the second functional, once it is predicted to gain under 4 meV more in the first or 8 meV in the second, and that gain is counted. One that runs out of steps may have up to 50 meV left. The size correction (after Kumagai and Oba) uses a static permittivity of 23.", "Only the nearest neighbours are listed, so longer bonds may be left out.", "In such a compound of Mo, HSE06's gap may be too wide as well as too narrow, and the levels' depths err with it.", "The remaining notes are on the crystal's structure and ground state.", "The gap in r²SCAN is typically 20 to 30% too narrow, by our tests."], "caution": "Some of these results are doubtful; see the notes after them.", "structure": {"cell": {"a": 8.098}, "sites": [["Ba", "8c", 0.25, 0.25, 0.25], ["Mg", "4a", 0, 0, 0], ["Mo", "4b", 0.5, 0.5, 0.5], ["O", "24e", 0.2618, 0, 0]], "relaxed_in": "r²SCAN", "starting_structure": "a calculated one from the Materials Cloud three-dimensional crystals database, as copied in the data set Massive Atomic Diversity"}, "values": {"host_band_gap_eV": 3.46, "stable_charges": [1, 0], "further_charges_may_be_stable": true, "transition_levels": [{"charges": "+1/0", "above_valence_band_eV": 2.97, "below_conduction_band_eV": 0.48}]}, "ground_state": {"method": "r²SCAN", "program": "our DFT code", "energy_above_hull_meV_per_atom": 0, "magnetic_order": "none"}, "notes_on_the_results": {"notes": ["VASP then ran HSE06 on two of the defect's structures and on the perfect cell, with the atoms held. Those are the states that were stable in r²SCAN or might become so, and the hybrid hasn't tested any other charge. The valence-band top is the perfect cell's highest level, moved by r²SCAN's step from its k-point to the true top, and the gap of 3.5 eV is HSE06's by our DFT code.", "As the Fermi level rises through the gap, the defect's charge goes from +1 to 0. (+1/0) lies 2.97 eV above the valence-band top and 0.48 eV below the conduction-band bottom. No negative state was found to be stable in the gap (but no starting structure put a second electron into the first one's distortion).", "Counting from the valence-band top, the study from r²SCAN's energies, in the same gap, has (+1/0) at 2.70 eV. That study's energy at a charge of 0 isn't plain r²SCAN's, whose self-interaction tends to spread a carrier. The trapped electron's energy is taken from its orbital, as calculated in the same structure without that carrier.", "At a charge of +1, it has 8 O at 2.33 to 2.82 Å, where Ba had 12 O at 2.86 Å (of which 4 O are now 3.32 Å away), and lies 0.6 Å off the site. At a charge of 0, with one unpaired electron and 79% of the atoms' spin on one Mo, it has 8 O at 2.25 to 3.00 Å, where Ba had 12 O at 2.86 Å (of which 4 O are now 3.28 to 3.40 Å away), and lies 0.6 Å off the site.", "With self-interaction taken out, the study in r²SCAN traps an electron 0.76 eV from the conduction-band bottom, at a charge of 0. Methods can differ by half an eV or more on such a carrier, even on one structure.", "The 4f electrons of Dy are held in the core, so any band edge, level or trapping that they would bring is left out. At a charge of −1 the extra electrons spread widely from each of the search's usual starting structures that settled in PBEsol, whose conduction band lies too low. So four distorted starting structures were relaxed again at a k-point where that band lies 0.06 eV higher. None gave a settled structure with those electrons localised in the gap. A DX centre isn't ruled out."]}, "run_times": {"this_property": ["Our DFT code, r²SCAN single point (10 atoms, 4×4×4 k-mesh): 5 s on 4 vCPUs (AMD EPYC).", "Our DFT code, HSE06 single point (10 atoms, 4×4×4 k-mesh): 8 s on 16 vCPUs (AMD EPYC).", "Our DFT code, r²SCAN single point with band energies (10 atoms, 5×5×5 k-mesh, bands at 4 k-points): 6 s on 4 vCPUs (Intel Xeon).", "Our DFT code, r²SCAN DFPT Γ-point phonons, permittivity and Born charges with their ground state (10 atoms, 5×5×5 k-mesh, further k-points of its own for the field's response): 22 s on 16 vCPUs (Intel Xeon).", "pydefect, finite-size charge corrections, 21 runs: 1 to 3 s each on 4 vCPUs, summing to 42 s.", "Its runs, timed or not, include those on the perfect crystal, and the semilocal search for the defect's structures."]}}